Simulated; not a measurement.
{"formula": "Co5Ga4Al", "space_group": "P4/mmm", "property": "Bader charges", "method": {"name": "r²SCAN, with Bader's analysis of the density", "program": "our DFT code", "known_error": "In our tests on over 100 crystals, our DFT code's and VASP's mean charges of an element differed by 0.01 e in the median, and by about 0.3 e at most, in perchlorates, where our DFT code's match a calculation with all the electrons."}, "notes": ["Sites are numbered by element in the order of the structure's list, and are given only where an element's atoms differ by 0.05 e or more.", "A Bader charge is not an oxidation state: in a salt it's usually smaller, and in an alloy it also counts how the atoms share the space.", "Our own script averages the atoms' charges, and gives any maximum of the density on a bond between two like atoms of a non-metal or metalloid to those atoms.", "Electrons between the atoms, as in an electride, count as an atom's unless the density has a maximum there.", "The remaining notes are on the crystal's structure and ground state.", "r²SCAN can give a metal moments that are too large, or that the real one lacks, and can choose the wrong order."], "structure": {"cell": {"a": 2.877, "c": 13.994}, "sites": [["Co", "1a", 0, 0, 0], ["Co", "2g", 0, 0, 0.2005], ["Co", "2g", 0, 0, 0.4001], ["Ga", "2h", 0.5, 0.5, 0.1003], ["Ga", "2h", 0.5, 0.5, 0.3012], ["Al", "1d", 0.5, 0.5, 0.5]], "relaxed_in": "r²SCAN", "starting_structure": "a calculated one from the Alexandria database"}, "values": {"mean_charges_e": {"Co": -0.65, "Ga": 0.31, "Al": 2.01}, "charges_of_unlike_sites_e": {"Co1": -0.33, "Co2": -0.33, "Co3": -1.12}, "mean_basin_volumes_Å3": {"Co": 13.0, "Ga": 11.4, "Al": 5.1}}, "ground_state": {"method": "r²SCAN", "program": "our DFT code", "energy_above_hull_meV_per_atom": 0, "magnetic_order": "antiferromagnetic"}, "run_times": {"this_property": ["Our DFT code, r²SCAN single point with Bader charges (20 atoms, 392 k-points, spin-polarised): 46 s on 16 vCPUs (AMD EPYC)."]}}